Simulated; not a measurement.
{"material": "amorphous GaTbO₃ on monolayer WSe₂", "family": "amorphous insulators on monolayer channels", "design": {"channel": "WSe2", "host": "Ga", "guest": "Tb", "share": 0.5, "nitrogen": 0}, "what": "one periodic stack of amorphous GaTbO₃ and monolayer WSe₂, with two interfaces", "formula": "Ga26Tb26W12H8O82Se24", "method": "A stack is periodic, with one perfect trigonal prismatic sheet of 12 formula units between the two faces of a film of the insulator. The film was melted and quenched alone by the learned potential PET-MAD, with every mass set to 25 u, and four hydrogens on each face, which extra anions balance (two H₂O in an oxide). Restraints kept it within 21 Å, the anions apart, and each hydrogen on an anion near its face. That potential, with D3's dispersion, laid the sheet on the film and set the stack's height. Then r²SCAN+rVV10 relaxed its atoms for up to about eight steps at Γ, and r²SCAN at one other k-point lined up the sheet and the film's middle by the potentials at their atoms. The insulator's edges are medians over 6 cells of the glass alone, which PET-MAD quenched and r²SCAN relaxed. They are from PBE0 with 1/ε∞ of exact exchange, in one snapshot of PET-MAD's zero-point and 300 K vibrations. The sheet is cut from the 2H crystal, as r²SCAN+rVV10 relaxes that. Its edges are the free sheet's in HSE06, each moved as spin–orbit coupling moves r²SCAN's. The code is our DFT code, but for the crystal, the spin–orbit shifts and the glass's ε∞, which are VASP's.", "check_against_measurements": {"summary": "This method failed its check, against 20 barriers for holes by photoemission on MoS₂ and WS₂ of one or more layers. A change of insulator was 1.31 eV off (root mean square), where 0.5 was allowed and predicting no change gives 1.28. The values were 1.0 eV off, and the worst, one each of TiO₂ and ZnO, 2.5 eV. Three changes of channel on silica were 0.95 eV off, against 0.57. Six conduction edges by internal photoemission were from 0.4 eV too low to 1.4 eV too high. These figures are from before hydrogen was tethered to the anions in the melt. The channel's gap, which the barrier for electrons subtracts, is unchecked, as are the density, the permittivity and the bonds.", "properties": {}}, "known_limit": "Where our DFT code holds a lanthanide's 4f shell in the core, it uses pslibrary's PAW files with an added f projector. That projector was set by agreement with VASP, so a repeat in VASP isn't wholly independent.", "caveats": ["The barriers rest on the dipoles of the film's faces, which the potential and the assumed amount of hydrogen set, and the standard errors leave that out. The potential feels no long-range field, and nothing keeps a film unpolarised. So a stack's barriers are for the film's middle, between faces whose own can differ by 2 eV. An insulator that is grown on a sheet may meet it quite differently, and its screening of the sheet's gap isn't included.", "A stack has a gap if r²SCAN gives it over 0.3 eV at its one k-point. The others are averaged in, and the mean is unsound if they are the majority.", "The learned potential treated Tb as Y. DFT has Tb with its 4f shell in the core, so the edges leave out any 4f levels.", "By our own rule, a cell is partly crystallised if its cations' strongest Bragg peak is over half a perfect crystal's. Glassy ones have 0.15 to 0.4 of it, and some lie between.", "The hybrid's gaps of these glasses can miss those of real films by about 2 eV either way. Silica's is 9.9 eV against a measured 8.9 (Afanas'ev and Stesmans, 2000).", "The quick quench leaves defects in some films, such as molecules of water, or silicon with under four anions."], "this_stack": {"electron_barrier_ev": 1.297, "hole_barrier_ev": 2.135, "r2scan_gap_at_one_k_point_ev": 2.147}, "mean_of_all_stacks": {"electron_barrier_ev": 1.194, "hole_barrier_ev": 2.238, "percent_with_a_gap": 100.0}, "partly_crystallised": false, "strongest_bragg_peak_of_the_cations": 0.161, "closest_pair_across_without_hydrogen": {"atoms": "Se–O", "angstrom": 2.93}, "hydrogens_on_no_anion": 0, "oxygens_with_two_or_more_hydrogens": 0, "quench_ps": 15.3, "structure_from_learned_potential": {"lattice_angstrom": [[11.424, 0.0, 0.0], [-5.712, 9.894, 0.0], [0.0, 0.0, 25.799]], "sites_fractional": [["W", 0.147, 0.6432, 0.0726], ["Se", 0.8133, 0.3082, 0.0102], ["Se", 0.8139, 0.3111, 0.1373], ["W", 0.3144, 0.9776, 0.0724], ["Se", 0.9822, 0.6425, 0.0068], ["Se", 0.9808, 0.6445, 0.1369], ["W", 0.1476, 0.1435, 0.0721], ["Se", 0.8158, 0.811, 0.0062], ["Se", 0.815, 0.808, 0.1348], ["W", 0.3145, 0.4772, 0.0725], ["Se", 0.9816, 0.1455, 0.0078], ["Se", 0.9809, 0.1422, 0.137], ["W", 0.4819, 0.8105, 0.072], ["Se", 0.1471, 0.4765, 0.0084], ["Se", 0.1491, 0.478, 0.1374], ["W", 0.4794, 0.3077, 0.0714], ["Se", 0.1492, 0.9781, 0.0072], ["Se", 0.1466, 0.9765, 0.1364], ["W", 0.6482, 0.6443, 0.0704], ["Se", 0.3139, 0.3101, 0.0077], ["Se", 0.3144, 0.3098, 0.1366], ["W", 0.8157, 0.9765, 0.0717], ["Se", 0.48, 0.6435, 0.0071], ["Se", 0.4832, 0.6443, 0.1361], ["W", 0.6459, 0.1425, 0.073], ["Se", 0.3141, 0.8103, 0.0082], ["Se", 0.3147, 0.8103, 0.1362], ["W", 0.8162, 0.4784, 0.072], ["Se", 0.4812, 0.142, 0.0075], ["Se", 0.4801, 0.1437, 0.1372], ["W", 0.9821, 0.8096, 0.071], ["Se", 0.6482, 0.4749, 0.0068], ["Se", 0.6457, 0.4767, 0.1338], ["W", 0.9825, 0.3109, 0.0735], ["Se", 0.6486, 0.9784, 0.0078], ["Se", 0.6496, 0.9763, 0.1363], ["O", 0.5417, 0.4177, 0.4038], ["O", 0.2914, 0.8691, 0.3523], ["O", 0.0524, 0.5701, 0.7075], ["O", 0.7788, 0.5371, 0.7357], ["Ga", 0.4614, 0.6986, 0.6536], ["O", 0.154, 0.0616, 0.7431], ["O", 0.6742, 0.6173, 0.5855], ["Ga", 0.0703, 0.2676, 0.6413], ["O", 0.6647, 0.2763, 0.6843], ["O", 0.4791, 0.8794, 0.886], ["Ga", 0.7299, 0.7017, 0.5141], ["O", 0.0471, 0.386, 0.6011], ["O", 0.6475, 0.2275, 0.3576], ["Ga", 0.1945, 0.2317, 0.5272], ["O", 0.6478, 0.2496, 0.9132], ["Tb", 0.1736, 0.7742, 0.6653], ["O", 0.2748, 0.5759, 0.2928], ["O", 0.6336, 0.9993, 0.6842], ["O", 0.6939, 0.0024, 0.3114], ["O", 0.3713, 0.6181, 0.8067], ["Ga", 0.2378, 0.2545, 0.7354], ["O", 0.7705, 0.407, 0.5816], ["O", 0.4572, 0.4392, 0.2993], ["Tb", 0.9152, 0.0684, 0.308], ["O", 0.5504, 0.9541, 0.3963], ["Tb", 0.601, 0.3684, 0.3167], ["Tb", 0.272, 0.2417, 0.3128], ["O", 0.0491, 0.4633, 0.8025], ["O", 0.4837, 0.9308, 0.5003], ["Ga", 0.8083, 0.0108, 0.6879], ["Ga", 0.4711, 0.914, 0.7206], ["Tb", 0.8542, 0.4688, 0.6702], ["Tb", 0.6991, 0.6798, 0.7636], ["Ga", 0.4732, 0.5034, 0.5673], ["O", 0.4947, 0.1235, 0.5978], ["Ga", 0.7905, 0.9782, 0.8202], ["O", 0.9379, 0.3625, 0.9013], ["O", 0.8799, 0.5656, 0.8665], ["Ga", 0.7194, 0.5424, 0.418], ["O", 0.297, 0.4189, 0.5315], ["Ga", 0.6359, 0.8747, 0.259], ["Ga", 0.9933, 0.9574, 0.7782], ["O", 0.358, 0.732, 0.6993], ["O", 0.7854, 0.1247, 0.8402], ["O", 0.4841, 0.8931, 0.2487], ["Tb", 0.579, 0.3278, 0.7564], ["O", 0.2191, 0.3411, 0.7913], ["O", 0.1451, 0.0379, 0.3474], ["O", 0.5139, 0.9257, 0.7879], ["Tb", 0.6276, 0.1494, 0.4348], ["O", 0.8051, 0.9012, 0.2426], ["Ga", 0.9452, 0.1464, 0.4463], ["O", 0.0448, 0.2451, 0.5025], ["O", 0.8433, 0.8701, 0.3468], ["Tb", 0.1926, 0.018, 0.4409], ["Tb", 0.218, 0.5591, 0.5579], ["Ga", 0.5884, 0.2996, 0.565], ["O", 0.7407, 0.7163, 0.435], ["Ga", 0.4136, 0.5613, 0.3265], ["Ga", 0.7041, 0.7599, 0.6263], ["Ga", 0.8997, 0.5892, 0.5627], ["Ga", 0.7869, 0.3776, 0.8761], ["O", 0.9507, 0.2006, 0.3792], ["O", 0.5818, 0.8177, 0.6052], ["O", 0.7444, 0.1424, 0.5881], ["O", 0.9816, 0.0054, 0.4456], ["O", 0.0092, 0.7483, 0.294], ["O", 0.6064, 0.6952, 0.6896], ["Ga", 0.9058, 0.8483, 0.4093], ["O", 0.1966, 0.3586, 0.6924], ["Ga", 0.4931, 0.7858, 0.8292], ["O", 0.409, 0.1058, 0.4212], ["O", 0.7099, 0.3122, 0.8119], ["Tb", 0.0868, 0.4009, 0.3365], ["O", 0.0124, 0.5342, 0.5308], ["Tb", 0.6411, 0.8351, 0.3758], ["O", 0.2128, 0.8451, 0.4764], ["O", 0.5761, 0.2639, 0.4959], ["Ga", 0.3771, 0.4634, 0.827], ["Ga", 0.9487, 0.5841, 0.3298], ["Tb", 0.0056, 0.9339, 0.5766], ["O", 0.3896, 0.2667, 0.7085], ["O", 0.8613, 0.9149, 0.6427], ["O", 0.1678, 0.8172, 0.7591], ["O", 0.1344, 0.1715, 0.6021], ["O", 0.7972, 0.8785, 0.5347], ["O", 0.0344, 0.801, 0.4029], ["Tb", 0.3297, 0.1566, 0.6366], ["O", 0.0529, 0.5604, 0.3774], ["O", 0.98, 0.0597, 0.8307], ["O", 0.4247, 0.1244, 0.7977], ["O", 0.6615, 0.7985, 0.8307], ["O", 0.9593, 0.6635, 0.6269], ["Tb", 0.3576, 0.8074, 0.4306], ["Tb", 0.6625, 0.9596, 0.5408], ["O", 0.291, 0.2574, 0.4578], ["O", 0.9359, 0.4442, 0.288], ["O", 0.5861, 0.7175, 0.3], ["Tb", 0.5787, 0.1067, 0.848], ["O", 0.2711, 0.7547, 0.5938], ["Tb", 0.036, 0.6338, 0.4551], ["O", 0.5458, 0.5781, 0.5005], ["O", 0.9218, 0.1875, 0.6828], ["Ga", 0.6378, 0.1368, 0.643], ["O", 0.1909, 0.0596, 0.5257], ["O", 0.7866, 0.1293, 0.4777], ["Tb", 0.201, 0.521, 0.7441], ["O", 0.2495, 0.606, 0.4711], ["O", 0.457, 0.337, 0.5849], ["O", 0.8193, 0.4949, 0.4553], ["O", 0.4257, 0.1755, 0.294], ["Tb", 0.7952, 0.7207, 0.2806], ["O", 0.1824, 0.9421, 0.6171], ["O", 0.3766, 0.5539, 0.6123], ["O", 0.4459, 0.6659, 0.3909], ["O", 0.5327, 0.4825, 0.7997], ["O", 0.3706, 0.9903, 0.6961], ["Ga", 0.1379, 0.8742, 0.3384], ["O", 0.7831, 0.5723, 0.3485], ["O", 0.7334, 0.5118, 0.2508], ["Tb", 0.4925, 0.0354, 0.3222], ["O", 0.2666, 0.4033, 0.3677], ["Ga", 0.4581, 0.2738, 0.4492], ["O", 0.822, 0.9358, 0.7498], ["O", 0.2661, 0.396, 0.8853], ["Tb", 0.3548, 0.4885, 0.4474], ["Tb", 0.8958, 0.3061, 0.5407], ["O", 0.0938, 0.2454, 0.2833], ["Tb", 0.0235, 0.2842, 0.8417], ["Tb", 0.3212, 0.9321, 0.5487], ["O", 0.9124, 0.7786, 0.7912], ["Tb", 0.9813, 0.6254, 0.7842], ["Ga", 0.2849, 0.0009, 0.7587], ["O", 0.9101, 0.7249, 0.5217], ["H", 0.8973, 0.4395, 0.2544], ["H", 0.4255, 0.8534, 0.219], ["H", 0.7011, 0.487, 0.2156], ["H", 0.2935, 0.668, 0.2909], ["H", 0.3006, 0.4234, 0.9199], ["H", 0.4864, 0.8497, 0.9201], ["H", 0.8334, 0.6115, 0.8776], ["H", 0.8929, 0.2987, 0.9291]]}, "structure_after_r2scan": {"lattice_angstrom": [[11.424, 0.0, 0.0], [-5.712, 9.894, 0.0], [0.0, 0.0, 25.799]], "sites_fractional": [["W", 0.1259, 0.5625, 0.0749], ["Se", 0.7919, 0.228, 0.0109], ["Se", 0.7925, 0.2293, 0.1397], ["W", 0.2937, 0.8966, 0.0743], ["Se", 0.9599, 0.5629, 0.0097], ["Se", 0.9593, 0.5622, 0.1396], ["W", 0.1264, 0.0633, 0.0741], ["Se", 0.7935, 0.7293, 0.0099], ["Se", 0.7936, 0.7302, 0.1393], ["W", 0.2931, 0.396, 0.0748], ["Se", 0.96, 0.0637, 0.0093], ["Se", 0.9615, 0.0634, 0.1395], ["W", 0.4588, 0.7283, 0.0748], ["Se", 0.126, 0.3959, 0.0103], ["Se", 0.1266, 0.3961, 0.1399], ["W", 0.4583, 0.2283, 0.0733], ["Se", 0.1262, 0.8956, 0.0097], ["Se", 0.1269, 0.8968, 0.1392], ["W", 0.6259, 0.5629, 0.0746], ["Se", 0.2923, 0.2299, 0.0091], ["Se", 0.2929, 0.2289, 0.1391], ["W", 0.7954, 0.8973, 0.0746], ["Se", 0.4595, 0.5627, 0.0099], ["Se", 0.4594, 0.5623, 0.1399], ["W", 0.6248, 0.0627, 0.0747], ["Se", 0.2925, 0.7287, 0.0099], ["Se", 0.2928, 0.7299, 0.1395], ["W", 0.7931, 0.3963, 0.0743], ["Se", 0.4597, 0.0625, 0.0088], ["Se", 0.4587, 0.0637, 0.1391], ["W", 0.9599, 0.7289, 0.0747], ["Se", 0.6266, 0.3969, 0.0091], ["Se", 0.6237, 0.3931, 0.1376], ["W", 0.96, 0.2289, 0.0751], ["Se", 0.6265, 0.8959, 0.0104], ["Se", 0.6276, 0.8959, 0.1386], ["O", 0.5507, 0.4339, 0.4015], ["O", 0.2953, 0.8958, 0.3494], ["O", 0.0576, 0.5884, 0.7089], ["O", 0.7844, 0.5531, 0.7361], ["Ga", 0.4655, 0.7205, 0.6528], ["O", 0.1582, 0.0798, 0.7418], ["O", 0.6792, 0.6362, 0.5848], ["Ga", 0.0715, 0.2854, 0.6404], ["O", 0.6635, 0.2915, 0.6842], ["O", 0.4846, 0.8961, 0.8868], ["Ga", 0.7323, 0.7172, 0.5131], ["O", 0.0494, 0.4046, 0.6002], ["O", 0.6621, 0.2572, 0.3511], ["Ga", 0.1994, 0.2522, 0.5259], ["O", 0.6504, 0.264, 0.9159], ["Tb", 0.1751, 0.793, 0.666], ["O", 0.2845, 0.6109, 0.2933], ["O", 0.6341, 0.0165, 0.6827], ["O", 0.7204, 0.0336, 0.3128], ["O", 0.3775, 0.6373, 0.8069], ["Ga", 0.241, 0.2726, 0.7359], ["O", 0.7719, 0.424, 0.5809], ["O", 0.472, 0.4756, 0.2989], ["Tb", 0.9433, 0.0862, 0.3092], ["O", 0.5594, 0.99, 0.395], ["Tb", 0.6109, 0.395, 0.3114], ["Tb", 0.2866, 0.274, 0.317], ["O", 0.054, 0.4807, 0.8033], ["O", 0.4801, 0.9343, 0.5009], ["Ga", 0.8091, 0.0295, 0.6862], ["Ga", 0.4734, 0.9336, 0.7201], ["Tb", 0.8599, 0.481, 0.6708], ["Tb", 0.702, 0.6976, 0.7633], ["Ga", 0.4754, 0.5229, 0.5675], ["O", 0.4962, 0.1418, 0.5967], ["Ga", 0.7961, 0.9995, 0.8188], ["O", 0.9383, 0.3778, 0.9045], ["O", 0.8801, 0.581, 0.8673], ["Ga", 0.7306, 0.549, 0.4162], ["O", 0.3002, 0.4378, 0.5309], ["Ga", 0.6574, 0.9102, 0.2595], ["Ga", 0.9966, 0.9761, 0.7765], ["O", 0.3621, 0.7516, 0.6994], ["O", 0.7894, 0.1433, 0.8413], ["O", 0.5087, 0.9334, 0.248], ["Tb", 0.5826, 0.3463, 0.7567], ["O", 0.2248, 0.3596, 0.7921], ["O", 0.1395, 0.0585, 0.343], ["O", 0.5178, 0.9446, 0.7873], ["Tb", 0.6505, 0.1973, 0.4297], ["O", 0.8215, 0.9257, 0.2419], ["Ga", 0.951, 0.1635, 0.4454], ["O", 0.0467, 0.2605, 0.5026], ["O", 0.8466, 0.881, 0.3479], ["Tb", 0.1974, 0.0368, 0.439], ["Tb", 0.2208, 0.5788, 0.5574], ["Ga", 0.5899, 0.3182, 0.5643], ["O", 0.749, 0.7183, 0.4363], ["Ga", 0.4241, 0.5953, 0.3259], ["Ga", 0.7082, 0.7779, 0.6258], ["Ga", 0.9023, 0.6071, 0.564], ["Ga", 0.7882, 0.394, 0.8784], ["O", 0.9675, 0.2233, 0.3785], ["O", 0.5871, 0.8364, 0.604], ["O", 0.7452, 0.1621, 0.5862], ["O", 0.9829, 0.019, 0.4443], ["O", 0.0131, 0.7713, 0.291], ["O", 0.611, 0.7158, 0.689], ["Ga", 0.9071, 0.8574, 0.4102], ["O", 0.1937, 0.3722, 0.6931], ["Ga", 0.4989, 0.8058, 0.8288], ["O", 0.4171, 0.1301, 0.4172], ["O", 0.7128, 0.3301, 0.814], ["Tb", 0.0932, 0.4233, 0.3337], ["O", 0.0161, 0.5548, 0.5314], ["Tb", 0.654, 0.8717, 0.3756], ["O", 0.2159, 0.8665, 0.4756], ["O", 0.5739, 0.2836, 0.4952], ["Ga", 0.3823, 0.4822, 0.8278], ["Ga", 0.9596, 0.6085, 0.3266], ["Tb", 0.0092, 0.9562, 0.5742], ["O", 0.3928, 0.2866, 0.7086], ["O", 0.8649, 0.9358, 0.6406], ["O", 0.1726, 0.8361, 0.7597], ["O", 0.1363, 0.1891, 0.6015], ["O", 0.8009, 0.8957, 0.5315], ["O", 0.0428, 0.8211, 0.401], ["Tb", 0.3305, 0.1744, 0.6364], ["O", 0.0656, 0.5875, 0.3742], ["O", 0.9852, 0.0801, 0.8286], ["O", 0.4285, 0.1425, 0.7977], ["O", 0.6675, 0.8195, 0.8297], ["O", 0.9606, 0.6779, 0.6283], ["Tb", 0.3649, 0.8345, 0.4284], ["Tb", 0.666, 0.9785, 0.5387], ["O", 0.2919, 0.2787, 0.4541], ["O", 0.9488, 0.4716, 0.2838], ["O", 0.5948, 0.7505, 0.2998], ["Tb", 0.5809, 0.1234, 0.8492], ["O", 0.2749, 0.7727, 0.5951], ["Tb", 0.0438, 0.6496, 0.4539], ["O", 0.5458, 0.6025, 0.5013], ["O", 0.9172, 0.207, 0.6792], ["Ga", 0.6395, 0.1548, 0.6417], ["O", 0.1987, 0.0837, 0.5242], ["O", 0.7905, 0.1479, 0.4745], ["Tb", 0.2074, 0.5402, 0.7443], ["O", 0.2459, 0.6241, 0.4691], ["O", 0.46, 0.3569, 0.585], ["O", 0.8241, 0.4813, 0.4481], ["O", 0.4308, 0.2018, 0.293], ["Tb", 0.7952, 0.7388, 0.2791], ["O", 0.1823, 0.9584, 0.6155], ["O", 0.3796, 0.5727, 0.6129], ["O", 0.4568, 0.6987, 0.3911], ["O", 0.5368, 0.5011, 0.7995], ["O", 0.3726, 0.01, 0.6955], ["Ga", 0.1396, 0.8971, 0.3355], ["O", 0.7934, 0.5914, 0.3471], ["O", 0.7437, 0.5351, 0.2464], ["Tb", 0.4986, 0.0621, 0.3203], ["O", 0.2779, 0.4362, 0.3669], ["Ga", 0.4584, 0.2937, 0.4475], ["O", 0.8263, 0.957, 0.7481], ["O", 0.2731, 0.4164, 0.8867], ["Tb", 0.3595, 0.5151, 0.4467], ["Tb", 0.8981, 0.326, 0.5387], ["O", 0.1126, 0.2735, 0.2823], ["Tb", 0.0286, 0.3043, 0.8437], ["Tb", 0.3246, 0.9495, 0.5487], ["O", 0.9158, 0.7979, 0.7902], ["Tb", 0.9843, 0.643, 0.7848], ["Ga", 0.2888, 0.0197, 0.7588], ["O", 0.9117, 0.7358, 0.5196], ["H", 0.9116, 0.47, 0.2501], ["H", 0.4353, 0.8654, 0.2276], ["H", 0.7111, 0.506, 0.2116], ["H", 0.2898, 0.6965, 0.3007], ["H", 0.3067, 0.4613, 0.9194], ["H", 0.5049, 0.8714, 0.9199], ["H", 0.844, 0.6327, 0.883], ["H", 0.8879, 0.3065, 0.9295]]}, "definitions": "The barrier for holes is the channel's valence edge less the insulator's, and that for electrons is the insulator's conduction edge less the channel's. By our own rule, the glass's valence edge passes over one filled level for every 20 anions, which in oxides usually puts it 0.2 to 0.7 eV under the highest, and with nitrogen can put it further. Its conduction edge passes over up to as many empty levels that are spread over fewer than ten atoms.", "run_times": ["r²SCAN and HSE06 on the channel in our DFT code, 2 runs (3 to 12 atoms): 24 to 45 s each on 16 vCPUs (AMD EPYC, Intel Xeon).", "melt, quench and vibrations of the glass with PET-MAD, 6 runs (110 atoms): 2,431 to 2,535 s each on 4 vCPUs (AMD EPYC).", "r²SCAN relaxation of the glass in our DFT code, 6 runs (110 atoms): 120 to 667 s each on 16 vCPUs (AMD EPYC).", "levels of the glass in our DFT code, once with HSE06 and twice with dielectric-dependent PBE0, 6 runs (110 atoms): 600 to 714 s each on 16 vCPUs (AMD EPYC, Intel Xeon).", "melt and quench of the film with PET-MAD, 16 runs (142 atoms): 2,154 to 3,027 s each on 4 vCPUs (AMD EPYC).", "relaxation of the sheet on the film with PET-MAD and D3, 16 runs (178 atoms): 396 to 761 s each on 4 vCPUs (AMD EPYC).", "r²SCAN+rVV10 relaxation of the stack in our DFT code, 15 runs (178 atoms): 100 to 294 s each on 16 vCPUs (AMD EPYC, Intel Xeon).", "r²SCAN+rVV10 relaxation of the stack in our DFT code, with no result as it stopped with an error, 2 runs: 269 to 291 s each on 16 vCPUs (AMD EPYC)."]}